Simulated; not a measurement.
{"formula": "(H3O)2SO4·6H2O", "space_group": "Cc", "property": "effective masses", "method": {"name": "r²SCAN+rVV10 without spin–orbit coupling or phonons, as the bare bands' conductivity masses, averaged over each edge's carriers at 300 K", "program": "The DFT code and BoltzTraP2 26.3.1"}, "notes": ["A carrier's mass is the harmonic mean over directions.", "The distance to the next band is the least at one k-point, among the states within 0.1 eV of the edge.", "A density-of-states mass gives the effective density of states at 300 K, and can lie under the conductivity mass where a band isn't parabolic.", "Values are capped at 50 mₑ. A heavier mass is only rough, and the interpolation's noise can make it far too light.", "Coordinates of k are in the reciprocal axes of the conventional cell.", "The remaining notes are on the crystal's structure and ground state.", "In a crystal of molecules, the gap in r²SCAN+rVV10 was typically 35 to 45% narrower than by G₀W₀ in our tests."], "caution": "Some of these results are doubtful; see the notes after them.", "values": {"electron_mass_mₑ": 0.56, "electron_masses_by_direction_mₑ": {"at 2° from the normal to the ab plane": 0.56, "across that direction": 0.55}, "electron_density_of_states_mass_mₑ": 0.55, "effective_density_of_conduction_states_at_300_K_per_cm3": 1e+19, "conduction_bottom_at": "Γ", "distance_to_the_next_conduction_band_eV": 1.29, "hole_mass_mₑ": "over 50", "hole_masses_by_direction_mₑ": {"at 8° from a": "over 50", "along b": "over 50", "at 8° from the normal to the ab plane": "over 50"}, "hole_density_of_states_mass_mₑ": 25, "effective_density_of_valence_states_at_300_K_per_cm3": 3.1e+21, "valence_top_at": "zone-boundary point k = (0.5, 0.5, −0.5)", "distance_to_the_next_valence_band_eV": 0.0}, "structure": {"cell": {"a": 10.336, "b": 10.328, "c": 11.463, "beta": 116.11}, "sites": [["H", "4a", 0, 0.009, 0], ["H", "4a", 0.0035, 0.2943, 0.2564], ["H", "4a", 0.0156, 0.3823, 0.8191], ["H", "4a", 0.0453, 0.4887, 0.5969], ["H", "4a", 0.0691, 0.3575, 0.537], ["H", "4a", 0.0769, 0.0151, 0.1976], ["H", "4a", 0.1564, 0.1571, 0.5667], ["H", "4a", 0.1604, 0.0612, 0.0574], ["H", "4a", 0.1735, 0.2599, 0.8886], ["H", "4a", 0.2063, 0.3903, 0.8382], ["H", "4a", 0.223, 0.2441, 0.4945], ["H", "4a", 0.2919, 0.2366, 0.0958], ["H", "4a", 0.348, 0.263, 0.7031], ["H", "4a", 0.3467, 0.1343, 0.0263], ["H", "4a", 0.3634, 0.1386, 0.3385], ["H", "4a", 0.456, 0.0081, 0.3986], ["H", "4a", 0.473, 0.4516, 0.2538], ["H", "4a", 0.5032, 0.3863, 0.7747], ["S", "4a", 0.2637, 0.3704, 0.2967], ["O", "4a", 0.0508, 0.0182, 0.2736], ["O", "4a", 0.0967, 0.0017, 0.5727], ["O", "4a", 0.1088, 0.394, 0.2139], ["O", "4a", 0.1313, 0.3235, 0.8167], ["O", "4a", 0.1955, 0.2441, 0.5663], ["O", "4a", 0.2587, 0.1721, 0.0256], ["O", "4a", 0.2797, 0.2497, 0.3725], ["O", "4a", 0.3259, 0.4819, 0.3848], ["O", "4a", 0.3419, 0.3536, 0.2155], ["O", "4a", 0.4217, 0.0699, 0.321], ["O", "4a", 0.446, 0.2703, 0.7763], ["O", "4a", 0.4993, 0.071, 0.0229]], "relaxed_in": "r²SCAN+rVV10", "starting_structure": "a calculated one from the Materials Project"}, "ground_state": {"method": "r²SCAN+rVV10", "program": "dft", "energy_above_hull_meV_per_atom": 1, "magnetic_order": "none"}, "notes_on_the_results": {"notes": ["Holes, whose edge lies at the zone-boundary point k = (0.5, 0.5, −0.5): 51 mₑ at 8° from a, 56 along b and 240 at 8° from the normal to the ab plane, with a harmonic mean of 72. Their density-of-states mass, with all bands and valleys, is 24.8 mₑ. At the edge's own wavevector, the next band lies 0.04 eV lower. Among the states within 0.1 eV of the edge, that vertical distance falls to zero.", "A check of the slopes at some points suggests that the interpolation makes the holes about 11% too heavy."], "on_the_method": {"known_error": "We have no test on crystals of molecules or on bands as narrow as its holes', whose masses depend strongly on the functional, and whose real carriers often hop as small polarons."}}, "run_times": {"this_property": ["r²SCAN+rVV10 single point with band energies, 5 runs (62 atoms, 24 k-points): from 34 s (bands at 32 k-points) to 3.5 min (bands at 320 k-points) on 16 vCPUs (AMD EPYC), summing to 7.6 min.", "BoltzTraP2, band interpolation and Boltzmann transport (62 atoms, 7 bands, 249 irreducible k-points): 5 s on 4 vCPUs (AMD EPYC).", "Together these used 2.0 vCPU-hours."]}}